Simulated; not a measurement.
{"formula": "Au5In4Al", "space_group": "P1", "property": "relaxed structure and formation energy", "method": {"name": "r²SCAN", "program": "dft", "known_error": "On alloys and other crystals with few anions or none in our tests, it missed measured formation enthalpies by 0.05 eV per atom and volumes by 1.5% on average. Its competing phases and elements may have used any of our builds. Put on one zero, their energies agreed within 0.13 meV per atom in nine of ten, but about one magnetic run in fifty ended in another state."}, "notes": ["A learned potential took the relaxation's first steps, and DFT finished it. No distortion of lower symmetry was looked for, except any that an order of spins or orbitals brings, so the crystal may be unstable against one.", "The values with spin–orbit coupling rest on a further run, with no atom moved. All the others leave it out.", "The hull is built from a list of measured and predicted phases of these elements, in the same method. Most of those were relaxed by a learned potential and then loosely by DFT, which in a few left the potential's cell as it was.", "In our tests the cohesive energies of 22 transition metals missed by 0.4 eV per atom on average, and a compound carries its elements' errors in proportion.", "The states at the Fermi level are averaged over about 0.1 eV.", "A label such as Au1 counts that element's sites, in the structure's order.", "The formation energy is relative to fcc Au, tetragonal In and fcc Al.", "Our list of phases has no other structure of this formula, so none was compared."], "structure": {"cell": {"a": 4.625, "b": 6.909, "c": 7.153, "alpha": 77.75, "beta": 80.98, "gamma": 71.58}, "sites": [["Au", "1a", 0, 0, 0], ["Au", "1a", 0.156, 0.5264, 0.4066], ["Au", "1a", 0.3066, 0.0647, 0.4268], ["Au", "1a", 0.6003, 0.9196, 0.771], ["Au", "1a", 0.7443, 0.3036, 0.2563], ["In", "1a", 0.2244, 0.6834, 0.7385], ["In", "1a", 0.3047, 0.2967, 0.0242], ["In", "1a", 0.5758, 0.7356, 0.1651], ["In", "1a", 0.798, 0.3028, 0.6607], ["Al", "1a", 0.8836, 0.9026, 0.4039]], "relaxed_in": "r²SCAN", "before_relaxation": {"source": "a calculated one from the Alexandria database", "space_group": "P1", "cell": {"a": 4.733, "b": 6.959, "c": 7.061, "alpha": 81.36, "beta": 81.99, "gamma": 71.55}, "sites": [["Au", "1a", 0, 0, 0], ["Au", "1a", 0.1136, 0.5584, 0.3678], ["Au", "1a", 0.2971, 0.0901, 0.4152], ["Au", "1a", 0.5975, 0.9417, 0.7573], ["Au", "1a", 0.7249, 0.3264, 0.2591], ["In", "1a", 0.2268, 0.6969, 0.7151], ["In", "1a", 0.2903, 0.3131, 0.0108], ["In", "1a", 0.5662, 0.7516, 0.149], ["In", "1a", 0.8226, 0.3286, 0.675], ["Al", "1a", 0.8702, 0.9343, 0.3968]]}}, "values": {"formation_energy_eV_per_atom": -0.21, "energy_above_hull_meV_per_atom": 96, "cohesive_energy_eV_per_atom": 3.24, "band_gap_eV": 0.0, "states_at_fermi_level_per_eV_per_atom": 0.31, "unenhanced_sommerfeld_coefficient_mJ_per_K2_per_mol_of_atoms": 0.73, "density_g_per_cm3": 11.58, "volume_Å3_per_atom": 21.09, "magnetic_order": "none", "formation_energy_with_spin_orbit_eV_per_atom": -0.216, "band_gap_with_spin_orbit_eV": 0.0, "states_at_fermi_level_with_spin_orbit_per_eV_per_atom": 0.31, "dimensions_of_bonding": 3, "is_polar": true, "nearest_neighbours_Å": {"Au–Al": 2.5, "Au–In": 2.79}, "neighbours": {"Au1": "1 Al at 2.83 Å, 6 In at 2.88 to 3.22 Å and 3 Au (1 at 2.90, 1 at 2.92 and 1 at 2.95 Å)", "Au2": "1 Al at 2.50 Å, 6 In at 2.81 to 3.48 Å and 3 Au (1 at 2.84, 1 at 3.02 and 1 at 3.22 Å)", "Au3": "2 Al at 2.54 and 2.58 Å, 4 Au at 2.84 to 3.02 Å and 4 In at 2.92 to 3.15 Å", "Au4": "1 Al at 2.75 Å, 5 In at 2.80 to 3.30 Å and 3 Au (1 at 2.84, 1 at 2.90 and 1 at 2.95 Å)", "Au5": "1 Al at 2.66 Å, 4 In (1 at 2.79, 2 at 2.84 and 1 at 2.94 Å) and 5 Au at 2.84 to 3.22 Å", "In1": "5 Au at 2.80 to 3.15 Å, 1 Al at 2.94 Å and 2 In at 2.96 and 3.16 Å", "In2": "7 Au at 2.84 to 3.32 Å and 2 In at 2.96 and 3.18 Å", "In3": "7 Au at 2.79 to 3.20 Å and 1 Al at 2.99 Å", "In4": "6 Au (5 at 2.81 to 2.98 and 1 at 3.48 Å) and 2 In at 3.16 and 3.18 Å", "Al": "6 Au at 2.50 to 2.83 Å and 2 In at 2.94 and 2.99 Å"}, "lowest_mixture_of_other_formulas": [{"formula": "AuIn", "space_group": "Cmcm", "share_of_atoms": 0.5, "formation_energy_eV_per_atom": -0.28, "structure_is_from": "our own calculations"}, {"formula": "Au7Al4", "space_group": "P2_1/m", "share_of_atoms": 0.275, "formation_energy_eV_per_atom": -0.349, "structure_is_from": "our own calculations"}, {"formula": "AuIn2", "space_group": "Fm-3m", "share_of_atoms": 0.225, "formation_energy_eV_per_atom": -0.312, "structure_is_from": "the Materials Project"}], "energy_above_that_mixture_meV_per_atom": 96}, "notes_on_the_results": {"notes": ["No lower state came from starting with parallel spins."]}, "run_times": {"relaxation_and_ground_state": ["The learned potential PET-MAD, first guess at the structure, which DFT may not use (10 atoms): 9 s on 4 vCPUs (AMD EPYC).", "r²SCAN single point (10 atoms, 60 k-points, spin-polarised): 36 s on 4 vCPUs (AMD EPYC).", "r²SCAN single point, 4 runs (10 atoms): from 10 s (160 k-points, light settings) to 36 s (462 k-points) on 16 vCPUs (AMD EPYC), summing to 78 s.", "r²SCAN relaxation (10 atoms, 210 k-points, 18 steps): 78 s on 16 vCPUs (AMD EPYC).", "r²SCAN single point with band energies (10 atoms, 240 k-points, bands at 574 k-points): 44 s on 16 vCPUs (AMD EPYC).", "r²SCAN single point with density of states (10 atoms, 108 k-points, 864-point k-mesh for the density of states): 27 s on 16 vCPUs (AMD EPYC).", "r²SCAN+SOC single point with density of states (10 atoms, 108 k-points, 864-point k-mesh for the density of states): 2.0 min on 16 vCPUs (AMD EPYC).", "Together these used 95 vCPU-minutes."]}}